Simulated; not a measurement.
{"formula": "CrMn2GeN", "space_group": "P-4m2", "property": "relaxed structure and formation energy", "method": {"name": "r²SCAN", "program": "dft", "known_error": "On magnetic metals in our tests, it missed measured formation enthalpies by 0.08 eV per atom and volumes by 2% on average. Its competing phases and elements may have used any of our builds. Put on one zero, their energies agreed within 0.13 meV per atom in nine of ten, but about one magnetic run in fifty ended in another state."}, "notes": ["A learned potential took the relaxation's first steps, and DFT finished it. No distortion of lower symmetry was looked for, except any that an order of spins or orbitals brings, so the crystal may be unstable against one.", "The hull is built from a list of measured and predicted phases of these elements, in the same method. Most of those were relaxed by a learned potential and then loosely by DFT, which in a few left the potential's cell as it was.", "In our tests the cohesive energies of 22 transition metals missed by 0.4 eV per atom on average, and a compound carries its elements' errors in proportion.", "The states at the Fermi level are averaged over about 0.1 eV.", "Our list of phases has no other structure of this formula, so none was compared.", "r²SCAN can give a metal moments that are too large, or that the real one lacks, and can choose the wrong order.", "r²SCAN's large moments on Mn made several metals' volumes over 5% too large in our tests."], "values": {"formation_energy_eV_per_atom": -0.374, "energy_above_hull_meV_per_atom": 80, "cohesive_energy_eV_per_atom": 4.1, "band_gap_eV": 0.0, "states_at_fermi_level_per_eV_per_atom": 0.32, "unenhanced_sommerfeld_coefficient_mJ_per_K2_per_mol_of_atoms": 0.75, "density_g_per_cm3": 6.46, "volume_Å3_per_atom": 12.79, "magnetic_order": "antiferromagnetic", "kind_of_order_is_decided_in_this_method": true, "net_moment_μB_per_formula_unit": 0.0, "dimensions_of_bonding": 3, "is_polar": false, "nearest_neighbours_Å": {"Mn–N": 1.99, "Cr–N": 2.02, "Mn–Ge": 2.74}, "neighbours": {"Cr": "2 N at 2.02 Å (180° apart), 8 Mn (4 at 2.74 and 4 at 2.93 Å) and 4 Ge at 2.81 Å", "Mn": "2 N at 1.99 Å (172° apart), 4 Cr (2 at 2.74 and 2 at 2.93 Å), 4 Ge (2 at 2.74 and 2 at 2.93 Å) and 4 Mn at 2.83 Å", "Ge": "8 Mn (4 at 2.74 and 4 at 2.93 Å) and 4 Cr at 2.81 Å [cuboctahedron]", "N": "4 Mn at 1.99 Å and 2 Cr at 2.02 Å [NMn₄Cr₂ octahedron, angles 86 to 94°]"}, "shortest_distances_of_other_pairs_Å": {"Cr–Cr": 3.98, "Ge–Ge": 3.98}, "lowest_mixture_of_other_formulas": [{"formula": "CrN", "space_group": "Fm-3m", "share_of_atoms": 0.4, "formation_energy_eV_per_atom": -0.862, "structure_is_from": "the Materials Project"}, {"formula": "Mn5Ge3", "space_group": "P6_3/mcm", "share_of_atoms": 0.32, "formation_energy_eV_per_atom": -0.193, "structure_is_from": "the Materials Project"}, {"formula": "Mn5Ge2", "space_group": "Ibam", "share_of_atoms": 0.28, "formation_energy_eV_per_atom": -0.169, "structure_is_from": "the Materials Project"}], "energy_above_that_mixture_meV_per_atom": 80}, "structure": {"cell": {"a": 3.98, "c": 4.035}, "sites": [["Cr", "1a", 0, 0, 0], ["Mn", "2g", 0, 0.5, 0.4659], ["Ge", "1b", 0.5, 0.5, 0], ["N", "1d", 0, 0, 0.5]], "relaxed_in": "r²SCAN", "before_relaxation": {"source": "a calculated one from the Alexandria database", "space_group": "P4/mmm", "cell": {"a": 3.77, "c": 3.875}, "sites": [["Cr", "1a", 0, 0, 0], ["Mn", "2e", 0, 0.5, 0.5], ["Ge", "1c", 0.5, 0.5, 0], ["N", "1b", 0, 0, 0.5]]}}, "notes_on_the_results": {"notes": ["The crystal's relaxation began in space group P4/mmm with 5 atoms in the primitive cell, and didn't keep that symmetry.", "The formation energy is relative to antiferromagnetic bcc Cr, antiferromagnetic δ-Mn (lower in r²SCAN than its usual form), diamond Ge and N₂ molecules."]}, "run_times": {"relaxation_and_ground_state": ["The learned potential PET-OMat, first guess at the structure, which DFT may not use (5 atoms): 10 s on 4 vCPUs (Intel Xeon).", "r²SCAN single point (5 atoms, 144 k-points, spin-polarised): 96 s on 4 vCPUs (Intel Xeon).", "r²SCAN relaxation, 2 runs (5 atoms, spin-polarised): 15 s (588 k-points, 4 steps) and 49 s (686 k-points, 9 steps) on 4 vCPUs (Intel Xeon).", "r²SCAN relaxation, 4 runs (spin-polarised): from 6 s (5 atoms, 1,296 k-points, 4 steps) to 24 s (10 atoms, 648 k-points, 5 steps) on 16 vCPUs, summing to 57 s.", "r²SCAN single point, 14 runs (spin-polarised): from 7 s (5 atoms, 686 k-points, light settings) to 29 s (10 atoms, 648 k-points) on 4 vCPUs (Intel Xeon), summing to 4.0 min.", "r²SCAN single point (10 atoms, 7×7×7 k-mesh, spin-polarised, light settings): 5 s on 16 vCPUs (AMD EPYC).", "r²SCAN single point with band energies (10 atoms, 648 k-points, bands at 164 k-points, spin-polarised): 18 s on 16 vCPUs (AMD EPYC).", "Together these used 48 vCPU-minutes."]}}